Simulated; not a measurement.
{"formula": "NH4Ga(NH3)F4", "space_group": "C2/m", "property": "Seebeck coefficient against doping and temperature", "of": {"carriers": "holes"}, "method": {"name": "Boltzmann equation at a constant relaxation time, on HSE06's bands with spin–orbit coupling, as our own script fitted them to its levels and r²SCAN's", "program": "The DFT code and BoltzTraP2 26.3.1", "known_error": "In our only tests with gaps over 1 eV in r²SCAN, on three oxides and TiCoSb, whose gaps reach 2.2 eV, it fell short of all 14 measured coefficients, typically by a third."}, "notes": ["BoltzTraP2 interpolated the bands from 254 k-points that symmetry leaves distinct, and misses further points near the edges by about 1 meV.", "Each mass is that of one parabolic band with as many holes and the same conductivity or Seebeck coefficient.", "While one sign of carrier conducts, the coefficient depends on how the relaxation time changes with energy, and not on its length. The second set of values has scattering in proportion to the density of states, which in doped crystals missed measurements by more, nearly always falling short, and sometimes had the wrong sign.", "Doping only moves the Fermi level in the static crystal's bands, which is crude at 10²¹ per cm³. Phonon drag and polarons are left out, and whether the crystal can be so doped or so heated isn't calculated.", "The remaining notes are on the crystal's structure and ground state.", "The gap in r²SCAN+rVV10 is typically 20 to 30% too narrow, by our tests."], "caution": "Some of these results are doubtful; see the notes after them.", "values": {"net_doping_per_cm3": [1e+18, 1e+19, 1e+20, 1e+21], "seebeck_coefficient_microvolt_per_K": {"300 K": [756, 558, 359, 156], "600 K": [786, 588, 389, 185], "900 K": [801, 603, 404, 200]}, "seebeck_coefficient_with_scattering_by_density_of_states_microvolt_per_K": {"300 K": [774, 575, 378, 179], "600 K": [810, 611, 412, 209], "900 K": [824, 626, 427, 224]}, "seebeck_coefficient_by_axis_microvolt_per_K": {"best conducting": {"300 K": [758, 560, 361, 156], "600 K": [782, 584, 385, 179], "900 K": [793, 594, 395, 190]}, "second": {"300 K": [745, 547, 348, 153], "600 K": [805, 607, 408, 211], "900 K": [838, 640, 442, 243]}, "third": {"300 K": [741, 543, 347, 170], "600 K": [820, 622, 424, 227], "900 K": [833, 634, 436, 232]}}, "conductivity_over_relaxation_time_1e18_per_ohm_m_s": {"300 K": [0.0068, 0.068, 0.68, 6.5], "600 K": [0.0059, 0.059, 0.58, 5.6], "900 K": [0.0051, 0.051, 0.51, 4.9]}, "conductivity_over_relaxation_time_by_axis_1e18_per_ohm_m_s": {"best conducting": {"300 K": [0.017, 0.17, 1.7, 17], "600 K": [0.015, 0.15, 1.5, 14], "900 K": [0.012, 0.12, 1.2, 12]}, "second": {"300 K": [0.0031, 0.031, 0.3, 2.7], "600 K": [0.0027, 0.027, 0.27, 2.6], "900 K": [0.0027, 0.027, 0.27, 2.7]}, "third": {"300 K": [0.0002, 0.002, 0.02, 0.17], "600 K": [0.0002, 0.002, 0.02, 0.2], "900 K": [0.0002, 0.002, 0.02, 0.21]}}, "fermi_level_below_the_valence_band_top_eV": {"300 K": [-0.18, -0.12, -0.06, 0.01], "600 K": [-0.39, -0.27, -0.15, -0.02], "900 K": [-0.61, -0.43, -0.25, -0.06]}, "conductivity_mass_in_electron_masses": {"300 K": [4.1, 4.1, 4.1, 4.3], "600 K": [4.8, 4.8, 4.8, 5.0], "900 K": [5.5, 5.5, 5.5, 5.8]}, "seebeck_mass_in_electron_masses": {"300 K": [7.7, 7.7, 7.5, 6.4], "600 K": [4.8, 4.8, 4.8, 4.2], "900 K": [3.6, 3.6, 3.6, 3.2]}, "highest_power_factor_over_relaxation_time_1e10_W_per_m_K2_s": {"300 K": 16, "600 K": 19, "900 K": 20}, "doping_at_that_power_factor_per_cm3": {"300 K": 7e+20, "600 K": 9e+20, "900 K": 1e+21}, "seebeck_coefficient_at_that_power_factor_microvolt_per_K": {"300 K": 187, "600 K": 192, "900 K": 200}, "gap_of_these_bands_eV": 7.33}, "structure": {"cell": {"a": 10.139, "b": 6.488, "c": 7.386, "beta": 115.85}, "sites": [["Ga", "2a", 0, 0, 0], ["Ga", "2c", 0, 0, 0.5], ["N", "4i", 0.2115, 0, 0.0472], ["N", "4i", 0.376, 0, 0.6507], ["H", "4i", 0.2214, 0, 0.916], ["H", "4i", 0.4045, 0, 0.5351], ["H", "4i", 0.4636, 0, 0.7898], ["H", "8j", 0.1868, 0.3731, 0.3589], ["H", "8j", 0.2353, 0.3741, 0.8701], ["F", "4g", 0, 0.2862, 0], ["F", "4i", 0.0777, 0, 0.3018], ["F", "8j", 0.1355, 0.2061, 0.6455]], "relaxed_in": "r²SCAN+rVV10", "starting_structure": "a calculated one from the Materials Project"}, "ground_state": {"method": "r²SCAN+rVV10", "program": "dft", "energy_above_hull_meV_per_atom": 5, "magnetic_order": "none"}, "notes_on_the_results": {"notes": ["The bands are r²SCAN's, corrected by a fit to HSE06's own levels at 38 k-points. Near the edges the fit misses a point that is left out of it by about 2 meV, on average.", "The bands have a gap of 7.33 eV, against a gap of 6.07 eV in r²SCAN with spin–orbit coupling.", "Within 0.3 eV of their top, the valence bands have maxima at the zone-boundary point k = (0.5, 0.5, 0) (2 valleys). Here k is in the reciprocal axes of the conventional cell. Valleys with a barrier of under 15 meV between them count as one.", "The values without an axis are for grains of all orientations side by side. In so low a symmetry the axes are the conductivity's principal ones, which are found anew at each doping and temperature. It can conduct under 5% as well along the third as it does at best, so the coefficient there is of little use.", "The highest power factor is sought among the dopings of 10¹⁷ to 10²¹ per cm³ that give the coefficient the carriers' own sign, and leave the Fermi level within 0.5 eV of the gap. At 900 K it is still rising at one of those limits."]}, "run_times": {"this_property": ["r²SCAN single point (28 atoms, 45 k-points): 9 s on 4 vCPUs (AMD EPYC).", "r²SCAN single point (28 atoms, 180 k-points): 9 s on 16 vCPUs (AMD EPYC).", "r²SCAN single point with band energies, 2 runs (28 atoms, 45 k-points): 6 s (bands at 27 k-points) and 9 s (bands at 106 k-points) on 16 vCPUs (AMD EPYC).", "r²SCAN single point with band energies (28 atoms, 45 k-points, bands at 15 k-points): 12 s on 4 vCPUs (AMD EPYC).", "r²SCAN+SOC single point with band energies, 6 runs (28 atoms, 45 k-points): from 9 s (bands at 8 k-points) to 29 s (bands at 107 k-points) on 16 vCPUs (AMD EPYC), summing to 1.7 min.", "Gaussian-process model of a hybrid's correction to the bands, 3 runs: 1 to 2 s each on 4 vCPUs (Intel Xeon), summing to 4 s.", "HSE06+SOC single point with band energies, 2 runs (28 atoms, 18 k-points, light settings): 78 s (bands at 12 k-points) and 2.0 min (bands at 18 k-points) on 16 vCPUs (AMD EPYC).", "BoltzTraP2, band interpolation and Boltzmann transport (28 atoms, 7 bands, 254 irreducible k-points): 5 s on 4 vCPUs (Intel Xeon).", "BoltzTraP2, band interpolation and search for valleys (28 atoms, 7 bands, 254 irreducible k-points): 4 s on 4 vCPUs (Intel Xeon).", "Together these used 89 vCPU-minutes."]}}